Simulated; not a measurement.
{"formula": "K3SiH7", "space_group": "C2/m", "property": "refractive index and optical absorption", "method": {"name": "r²SCAN by independent particles, moved to HSE06's gap, without excitons, local fields, phonons or spin–orbit coupling", "program": "dft", "known_error": "In our tests on 54 crystals with direct gaps over 1.2 eV, it missed the refractive index measured below the gap by 3% on average, while Abbe numbers were about a quarter too high, and absorption near the edge was often only half the measured."}, "notes": ["The onsets share the error of HSE06's gap. In our tests on 150 semiconductors to which it gave 1 to 4 eV, HSE06 missed the measured gap by 0.3 eV on average, and was up to about 1 eV too narrow in ionic ones.", "Coordinates of k are in the reciprocal axes of the conventional cell.", "The remaining notes are on the crystal's structure and ground state.", "The gap in r²SCAN is typically 20 to 30% too narrow, by our tests."], "values": {"refractive_index_at_long_wavelengths": 1.68, "electronic_permittivity": 2.84, "refractive_index_at_589_nm": 1.72, "refractive_index_at_589_nm_by_polarisation": {"at 22° from a": 1.72, "along b": 1.72, "at 19° from c": 1.73}, "birefringence_at_long_wavelengths": 0.013, "birefringence_at_589_nm": 0.016, "abbe_number": 24, "onset_of_direct_absorption_at_1_per_μm_eV": 4.57, "onset_above_band_gap_eV": 1.07, "onset_of_direct_absorption_at_10_per_μm_eV": 4.83, "direct_absorption_at_589_nm_per_μm": 0, "efficiency_of_an_ideal_solar_cell_0.5_μm_thick_by_direct_absorption_percent": 0.0}, "structure": {"cell": {"a": 7.445, "b": 7.556, "c": 5.749, "beta": 92.15}, "sites": [["K", "2a", 0, 0, 0], ["K", "4f", 0.25, 0.25, 0.5], ["Si", "2b", 0, 0.5, 0], ["H", "2c", 0, 0, 0.5], ["H", "4i", 0.4005, 0, 0.2467], ["H", "8j", 0.1348, 0.3501, 0.095]], "relaxed_in": "r²SCAN", "starting_structure": "a calculated one from the Alexandria database"}, "ground_state": {"method": "r²SCAN", "program": "dft", "energy_above_hull_meV_per_atom": 57, "magnetic_order": "none"}, "notes_on_the_results": {"notes": ["Every transition is moved up by 0.58 eV, which makes the least direct gap 4.00 eV, as in HSE06. The band gap in HSE06 is 3.50 eV, and without phonons nothing is absorbed between the two.", "The transition across r²SCAN's least direct gap, at the zone-boundary point k = (1, 0, −0.5), is forbidden or nearly so: its Kane energy 2|p|²/m is under 0.01 eV. The first transition at that point whose mean Kane energy is 1 eV or more lies 1.33 eV higher.", "Direct absorption that is under 1 per μm, but can still matter in a thick piece, begins at the least direct gap of 4.00 eV.", "Some polarisation reaches 1 per μm at 4.51 eV, and at 4.73 eV all of them do, a spread of 0.22 eV. The first polarisation lies nearly perpendicular to the ab plane and the last at 10° from a, 90° apart.", "Up to 11 eV, the mean ε₂, smoothed by 0.1 eV, has peaks of 3.5 at 6.0 eV, 3.5 at 8.2 eV and 3.4 at 9.3 eV."]}, "run_times": {"this_property": ["HSE06 single point with band energies (11 atoms, 54 k-points, bands at 3 k-points): 8 s on 16 vCPUs (AMD EPYC).", "r²SCAN single point with independent-particle optics (11 atoms, 108 k-points, 54 bands, k·p interpolation between the k-points): 30 s on 4 vCPUs (Intel Xeon).", "r²SCAN single point with independent-particle optics (11 atoms, 108 k-points, 1 k-point for the optics, 19 empty bands): 12 s on 4 vCPUs (Intel Xeon).", "Together these used 4.9 vCPU-minutes."]}}